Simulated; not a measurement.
{"formula": "LuNiO3", "space_group": "P2_1/c", "property": "effective masses", "method": {"name": "r²SCAN+U without spin–orbit coupling or phonons, as the bare bands' conductivity masses, averaged over each edge's carriers at 300 K", "program": "The DFT code and BoltzTraP2 26.3.1", "known_error": "We have no test on magnets, whose masses depend strongly on the functional and the U."}, "notes": ["A carrier's mass is the harmonic mean over directions.", "The distance to the next band is the least at one k-point, among the states within 0.1 eV of the edge.", "A density-of-states mass is that of one band with both spins which would hold as many carriers.", "r²SCAN puts lutetium's filled 4f level too high, so it may form the valence top here or mix into it, where a real crystal's doesn't.", "The moments are held in their order, which a real crystal may have lost at 300 K. Another order, even of nearly the same energy, can halve or double a heavy mass.", "These masses can depend strongly on the U, and with the same U two codes differed by a quarter in one of our tests. Real carriers in such a crystal may hop as small polarons, which are left out.", "Coordinates of k are in the reciprocal axes of the conventional cell.", "The remaining notes are on the crystal's structure and ground state.", "The measured crystal that matches it was made under high pressure, and may be only metastable at normal pressure.", "In our tests on oxides of divalent Mn or Ni, the gap in r²SCAN with a U was mostly too narrow, by up to 1.8 eV.", "r²SCAN+U can choose the wrong magnetic order, or give one to a crystal that really has none."], "caution": "Some of these results are doubtful; see the notes after them.", "structure": {"cell": {"a": 5.107, "b": 5.483, "c": 8.932, "beta": 124.67}, "sites": [["Lu", "4e", 0.2272, 0.0776, 0.7494], ["Ni", "2a", 0, 0, 0], ["Ni", "2d", 0.5, 0, 0.5], ["O", "4e", 0.143, 0.187, 0.4458], ["O", "4e", 0.2604, 0.7028, 0.4422], ["O", "4e", 0.3696, 0.0373, 0.2567]], "relaxed_in": "r²SCAN+U (U = 2.4 eV on Ni)", "starting_structure": "a measured one from the Crystallography Open Database"}, "values": {"electron_mass_mₑ": 1.5, "electron_masses_by_direction_mₑ": {"along b": 1.0, "at 18° from a": 1.8, "at 18° from the normal to the ab plane": 2.1}, "electron_density_of_states_mass_mₑ": 3.2, "effective_density_of_conduction_states_at_300_K_per_cm3": 1.4e+20, "conduction_bottom_at": "near k = (0.34, 0.4, −0.33)", "distance_to_the_next_conduction_band_of_its_spin_eV": 0.0, "distance_to_the_conduction_bottom_of_the_other_spin_eV": 1.32, "hole_mass_mₑ": 0.89, "hole_masses_by_direction_mₑ": {"at 16° from the normal to the ab plane": 0.52, "along b": 1.2, "at 16° from a": 1.6}, "hole_density_of_states_mass_mₑ": 1.4, "effective_density_of_valence_states_at_300_K_per_cm3": 4.3e+19, "valence_top_at": "zone-boundary point k = (0.5, 0, 0)", "distance_to_the_next_valence_band_of_its_spin_eV": 0.0, "distance_to_the_valence_top_of_the_other_spin_eV": 0.68}, "ground_state": {"method": "r²SCAN+U", "program": "dft", "energy_above_hull_meV_per_atom": 0, "magnetic_order": "ferromagnetic"}, "notes_on_the_results": {"notes": ["The gap of these bands, 0.45 eV, is well under HSE06's, 1.25, but HSE06 can overstate the gaps of such compounds, so either may be the nearer.", "The real crystal may be a metal, without these band edges."]}, "run_times": {"this_property": ["r²SCAN+U single point with band energies, 9 runs (20 atoms, 192 k-points, spin-polarised): from 40 s (bands at 18 k-points) to 3.0 min (bands at 160 k-points) on 16 vCPUs, summing to 15 min.", "BoltzTraP2, band interpolation and Boltzmann transport (20 atoms, 8 bands, 588 irreducible k-points): 35 s on 4 vCPUs (AMD EPYC).", "Together these used 4.0 vCPU-hours."]}}